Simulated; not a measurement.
{"subject": "Diffusion of one Cu adatom at a close-packed step, with W in every second site of its edge, of Cu(100)", "series": ["Cu adatoms at a close-packed step of Cu(100), with a solute in its edge, in which the solute changes"], "substrate": "The cell has Cu₇₈W₂ and one adatom, in 10.08 × 11.55 Å at 84°, and is 22.9 Å high. It was cut from the fcc crystal (a = 3.564 Å in PBEsol), with close-packed rows along x, and its lowest 40 atoms are held. The slab is the vicinal (9 1 1) face, whose straight steps have no kinks and lie only four or five rows apart. The added element's arrangement is a chosen model, and wasn't compared with others, such as mixed, clustered or misfitted ones. In PBEsol the slab's moments of over 0.3 μB are of both signs. The clean slab was relaxed in each semilocal method, also from one random shake, which found nothing lower by over 0.02 eV. No other reconstruction was tried, whatever the real face does.", "method": {"PBEsol": "Plane-wave PAW in the DFT code, with a cutoff of 420 eV (the middle of a smooth one), 3 × 3 k-points centred on Γ, Gaussian smearing of 0.15 eV extrapolated to zero, and a dipole correction. Spin is collinear, with a free moment. Each site and saddle is converged to 0.03 eV/Å on DFT's own forces, and each saddle's DFT curvature along its path is negative or nearly zero, unless a doubt says otherwise. Forces had an SCF tolerance of 1e-6 eV an atom, which is looser than the default. Each energy had the default, and the program's search for lower electronic states. In a magnetic slab that search keeps the order of the slab's moments.", "r²SCAN+rVV10": "Converged in the same way at its own lattice constant (-0.1%), with a cutoff of 450 eV. Its points began at PBEsol's, and it had no search of its own for other sites or paths.", "RPBE": "Converged in the same way at its own lattice constant (+3.1%), with a cutoff of 420 eV. Its points began at PBEsol's, and it had no search of its own for other sites or paths.", "search": "The learned potential PET-MAD-S v1.6.0, corrected to this case's 106 PBEsol points, proposed the structures. From 35 unlike places it found 16 sites and traced 26 paths between sites, and 4 exchanges with one surface atom, of which DFT followed the lowest if it came within about 0.6 eV of the hops. Every energy here is DFT's, but which sites a saddle joins, and the stability of each point in other directions, rest on that corrected potential.", "left_out": "The energies have no zero-point or thermal part, and no spin–orbit coupling. The cell is neutral, and the surface has no defects but those named."}, "known_errors": ["Against 5 measured barriers along steps, r²SCAN+rVV10's median error is 35% (0.27 eV), and against 10 measured Ehrlich–Schwoebel barriers it is 0.15 eV (120% of their mean size), with 0.68 eV the worst. PBEsol's are 39% and 136%, and RPBE's 30% and 98%. Always guessing the median measured value would err by 18% and 0.05 eV (44%), so both miss our marks. It was noticed afterwards that one measured descent probably counts from a trap at the step's brink. Counted so, r²SCAN+rVV10's median error falls to 0.10 eV (85%), which still misses. Real steps have kinks, at which descent can be easier. On flat faces, mostly of metals, r²SCAN+rVV10's barriers have a median error of 26% against 87 measurements, which misses our mark of 20%.", "Against 26 measured adsorption energies of metal atoms, nearly all on metals, r²SCAN+rVV10's median error is 26% (0.53 eV; always guessing the measured median gives 15%), and it binds too strongly in 21. That misses our mark of 10%.", "A harder search from other starts, begun on another potential, was made for 7 random cases of this sort (1 slower one had not ended, and may do worse). It changed none of 27 barriers by over 0.03 eV, and 1 more had a value in only one of the searches. Rearranged structures are only met by chance, and it met one over 0.1 eV below the usual search's lowest in none of those cases.", "In 4 random cases at steps, one more layer with a finer k-mesh and more vacuum changed barriers by a mean of 0.02 eV (4% of their mean size) and at most 0.05 eV, and adsorption energies by a mean of 0.01 eV (1% or less of their mean size) and at most 0.01 eV. It changed one case's Ehrlich–Schwoebel barriers by more, from +0.09 to -0.06 eV by a hop, and from -0.07 to -0.16 by exchange. Wider terraces weren't tried. "], "meanings": "An adsorption energy is from the clean slab and the free atom, and is negative where the atom binds. The terrace's hop runs along the step, between the first and second rows behind the edge's own. A barrier for descending counts from the lowest site at the brink, or from the terrace's if the brink has none. An Ehrlich–Schwoebel barrier is the descent's saddle less that of the terrace's hop. In an exchange the adatom takes the place of an atom of the edge, and pushes it out to the step's foot. Exchange on the terrace and along the foot isn't covered, though on some (100) faces it is the terrace's easier move.", "energies_eV": {"barrier for hopping on the terrace": {"PBEsol": 0.671, "r²SCAN+rVV10": 0.653, "RPBE": 0.54}, "barrier for hopping along the step's foot": {"PBEsol": 0.258, "r²SCAN+rVV10": 0.292, "RPBE": 0.235}, "barrier for descending by a hop": {"PBEsol": 0.667, "r²SCAN+rVV10": 0.653, "RPBE": 0.471}, "Ehrlich–Schwoebel barrier, by a hop": {"PBEsol": -0.344, "r²SCAN+rVV10": -0.23, "RPBE": -0.406}, "barrier for descending by exchange": {"PBEsol": 0.268, "r²SCAN+rVV10": 0.183, "RPBE": 0.209}, "Ehrlich–Schwoebel barrier, by exchange": {"PBEsol": -0.743, "r²SCAN+rVV10": -0.7, "RPBE": -0.667}, "energy at the step's foot, from the terrace": {"PBEsol": -0.524, "r²SCAN+rVV10": -0.565, "RPBE": -0.461}, "adsorption energy at the step's foot": {"PBEsol": -3.949, "r²SCAN+rVV10": -4.009, "RPBE": -2.999}}, "agreement_between_methods": ["The barrier for hopping along the step's foot spans 0.057 eV among these 3 methods, or 22% of their mean size.", "The adsorption energy at the step's foot spans 1.010 eV among these 3 methods, or 28% of their mean size.", "Of descent by a hop and descent by exchange, descent by exchange is lower in PBEsol, r²SCAN+rVV10 and RPBE.", "They agree on the sign of each energy that more than one of them gives."], "rates_per_second": {"about": "At 25, 100, 250 and 400 °C, for crossing one copy of that saddle from the site that its barrier counts from, by transition-state theory with no tunnelling or recrossing. Every method takes PBEsol's prefactors, which treat the adatom alone, on a held slab, as a quantum harmonic oscillator. The prefactors haven't been checked against measurements, and an error of 0.1 eV in a barrier changes a rate 49-fold at 25 °C and 5.6-fold at 400 °C.", "hopping on the terrace": {"prefactor": "3.8e12, 3.8e12, 3.7e12, 3.7e12 (from vibrations of 3.8, 4.0 and 5.2 THz at the site, and 3.8 and 5.6 THz across the saddle)", "PBEsol": "1.7e1, 3.3e3, 1.3e6, 3.5e7", "r²SCAN+rVV10": "3.5e1, 5.7e3, 1.9e6, 4.8e7", "RPBE": "2.8e3, 1.9e5, 2.4e7, 3.4e8", "fastest_over_slowest": "1.6e2, 59, 18, 9.6"}, "hopping along the step's foot": {"prefactor": "3.6e12, 3.6e12, 3.6e12, 3.6e12 (from vibrations of 3.4, 4.2 and 5.2 THz at the site, and 3.7 and 5.7 THz across the saddle)", "PBEsol": "1.6e8, 1.2e9, 1.2e10, 4.2e10", "r²SCAN+rVV10": "4.2e7, 4.1e8, 5.5e9, 2.3e10", "RPBE": "3.8e8, 2.4e9, 1.9e10, 6.2e10", "fastest_over_slowest": "9.2, 5.9, 3.5, 2.7"}, "descending by a hop": {"prefactor": "3.7e12, 3.7e12, 3.7e12, 3.7e12 (from vibrations of 3.2, 3.9 and 5.5 THz at the site, and 3.2 and 5.9 THz across the saddle)", "PBEsol": "2.0e1, 3.6e3, 1.4e6, 3.7e7", "r²SCAN+rVV10": "3.4e1, 5.6e3, 1.9e6, 4.7e7", "RPBE": "4.0e4, 1.6e6, 1.1e8, 1.1e9", "fastest_over_slowest": "2.1e3, 4.4e2, 77, 29"}, "descending by exchange": {"prefactor": "3.8e12, 3.8e12, 3.7e12, 3.7e12 (assumed to be that for hopping on the terrace, so these rates may be tenfold off or more)", "PBEsol": "1.1e8, 9.0e8, 9.8e9, 3.7e10", "r²SCAN+rVV10": "3.0e9, 1.3e10, 6.5e10, 1.6e11", "RPBE": "1.1e9, 5.7e9, 3.6e10, 1.0e11", "fastest_over_slowest": "27, 14, 6.6, 4.3"}}, "sites_and_saddles_in_PBEsol": {"terrace site": {"nearest_neighbours_A": "1 Cu at 2.35, 1 Cu at 2.37, 2 Cu at 2.39", "distance_beyond_the_edge's_row_A": -3.8, "height_over_the_edge's_row_A": 1.6, "most_displaced_atom_of_the_slab": "Cu, by 0.07 Å", "adatom's_Bader_charge_e": -0.01, "adatom's_Hirshfeld_moment_muB_along_the_top_layer's": 0.0, "change_in_the_work_function_eV": -0.13, "atoms_around_the_adatom_A": "Cu 0.00 0.00 0.00; Cu -1.30 1.43 -1.33; Cu 1.29 -1.01 -1.72; Cu 1.30 1.55 -1.27; Cu -1.28 -1.05 -1.72; Cu 0.01 0.51 -3.27; Cu 0.00 -1.98 -3.65; Cu 2.51 0.50 -3.27; Cu -2.53 0.51 -3.27; Cu 0.00 2.99 -2.91; W -1.28 3.88 -0.96"}, "saddle on the terrace": {"energy_over_the_terrace_site_eV": 0.671, "nearest_neighbours_A": "2 Cu at 2.28", "distance_beyond_the_edge's_row_A": -3.77, "height_over_the_edge's_row_A": 1.85, "most_displaced_atom_of_the_slab": "Cu, by 0.09 Å", "adatom's_Bader_charge_e": 0.03, "adatom's_Hirshfeld_moment_muB_along_the_top_layer's": 0.0, "change_in_the_work_function_eV": -0.19, "adatom's_rough_share_of_the_motion_along_the_path": 0.93, "atoms_around_the_adatom_A": "Cu 0.00 0.00 0.00; Cu 0.00 1.64 -1.58; Cu 0.00 -1.00 -2.05; Cu 2.49 1.39 -1.56; Cu -2.49 1.39 -1.57; Cu 2.49 -1.03 -1.96; Cu -2.50 -1.03 -1.96; Cu -1.26 0.53 -3.54; Cu 1.26 0.53 -3.54; Cu 0.00 -3.46 -2.38"}, "site at the brink": {"energy_over_the_terrace_site_eV": -0.34, "nearest_neighbours_A": "1 Cu at 2.40, 1 Cu at 2.43, 1 Cu at 2.45, 1 W at 2.46", "distance_beyond_the_edge's_row_A": -1.33, "height_over_the_edge's_row_A": 1.69, "most_displaced_atom_of_the_slab": "Cu, by 0.09 Å", "adatom's_Bader_charge_e": -0.1, "adatom's_Hirshfeld_moment_muB_along_the_top_layer's": 0.01, "change_in_the_work_function_eV": -0.08, "atoms_around_the_adatom_A": "Cu 0.00 0.00 0.00; Cu 1.27 -0.96 -1.80; Cu 1.21 1.57 -1.40; Cu -1.31 -1.05 -1.78; W -1.35 1.44 -1.46; Cu -0.05 0.56 -3.38"}, "saddle of the descent by a hop": {"energy_over_the_terrace_site_eV": 0.327, "nearest_neighbours_A": "1 Cu at 2.34, 1 W at 2.41", "distance_beyond_the_edge's_row_A": 0.8, "height_over_the_edge's_row_A": 1.85, "most_displaced_atom_of_the_slab": "Cu, by 0.05 Å", "adatom's_Bader_charge_e": -0.11, "adatom's_Hirshfeld_moment_muB_along_the_top_layer's": 0.02, "change_in_the_work_function_eV": -0.16, "adatom's_rough_share_of_the_motion_along_the_path": 0.99, "atoms_around_the_adatom_A": "Cu 0.00 0.00 0.00; Cu 1.22 -0.52 -1.93; W -1.36 -0.64 -1.89; Cu -0.09 1.02 -3.35; Cu 1.18 -3.00 -2.28; Cu -1.34 -3.09 -2.33; Cu -0.07 -1.51 -3.86"}, "saddle of the descent by exchange": {"energy_over_the_terrace_site_eV": -0.072, "nearest_neighbours_A": "1 Cu at 2.29, 1 Cu at 2.33, 1 W at 2.47, 1 Cu at 2.62", "distance_beyond_the_edge's_row_A": -0.99, "height_over_the_edge's_row_A": 1.34, "most_displaced_atom_of_the_slab": "Cu, by 1.04 Å, with its neighbours 1 Cu at 2.33, 1 Cu at 2.38, 1 Cu at 2.39, 1 W at 2.60, 1 W at 2.66 Å", "adatom's_Bader_charge_e": -0.11, "adatom's_Hirshfeld_moment_muB_along_the_top_layer's": 0.04, "change_in_the_work_function_eV": 0.06, "adatom's_rough_share_of_the_motion_along_the_path": 0.52, "atoms_around_the_adatom_A": "Cu 0.00 0.00 0.00; Cu 0.82 -1.45 -1.57; Cu 0.57 2.13 -0.74; W -1.87 1.14 -1.13; Cu -1.72 -1.35 -1.45; Cu -0.57 0.21 -3.03; W 2.90 1.03 -1.11; Cu 1.89 0.16 -3.13; Cu 3.25 -1.41 -1.52; Cu -0.69 2.76 -2.66; Cu -0.58 -2.30 -3.45"}, "site at the step's foot": {"energy_over_the_terrace_site_eV": -0.524, "nearest_neighbours_A": "2 Cu at 2.41, 1 Cu at 2.46, 1 Cu at 2.47, 1 W at 2.55", "distance_beyond_the_edge's_row_A": 2.46, "height_over_the_edge's_row_A": -0.04, "most_displaced_atom_of_the_slab": "Cu, by 0.08 Å", "adatom's_Bader_charge_e": -0.06, "adatom's_Hirshfeld_moment_muB_along_the_top_layer's": -0.06, "change_in_the_work_function_eV": 0.01, "atoms_around_the_adatom_A": "Cu 0.00 0.00 0.00; Cu -1.31 -0.90 -1.81; Cu 1.29 -0.91 -1.82; Cu 1.26 1.55 -1.44; Cu -1.26 1.58 -1.42; W -0.01 -2.54 -0.29; Cu -0.01 0.59 -3.41; Cu 2.51 -2.42 -0.34; Cu -2.53 -2.43 -0.34"}, "saddle along the step's foot": {"energy_over_the_terrace_site_eV": -0.266, "nearest_neighbours_A": "1 Cu at 2.30, 1 Cu at 2.42, 1 Cu at 2.53, 1 W at 2.61", "distance_beyond_the_edge's_row_A": 2.14, "height_over_the_edge's_row_A": 0.28, "most_displaced_atom_of_the_slab": "Cu, by 0.22 Å", "adatom's_Bader_charge_e": -0.04, "adatom's_Hirshfeld_moment_muB_along_the_top_layer's": 0.0, "change_in_the_work_function_eV": -0.03, "adatom's_rough_share_of_the_motion_along_the_path": 0.79, "atoms_around_the_adatom_A": "Cu 0.00 0.00 0.00; Cu 0.21 -0.58 -2.22; Cu -1.10 -2.09 -0.56; Cu 0.20 1.88 -1.68; W 1.43 -2.10 -0.55; Cu -2.33 -0.53 -2.01; Cu 2.71 -0.50 -2.03; Cu -2.31 1.92 -1.71; Cu 2.71 1.94 -1.72; Cu -1.08 0.96 -3.68; Cu 0.18 -3.07 -2.52; Cu 1.47 0.97 -3.68"}}, "clean_surface": {"work_function_eV": {"PBEsol": 4.57, "r²SCAN+rVV10": 4.55, "RPBE": 4.3}, "largest_Hirshfeld_moment_of_an_atom_muB": {"PBEsol": 0.71, "r²SCAN+rVV10": 2.17, "RPBE": 1.94}}, "free_atom": {"moment_muB": {"PBEsol": 1.0, "r²SCAN+rVV10": 1.0, "RPBE": 1.0}}, "run_times": ["r²SCAN+rVV10 relaxation of a bulk metal in the DFT code (1 atoms): 8 s on 8 vCPUs (AMD EPYC).", "r²SCAN+rVV10 relaxation of a clean slab (80 atoms): 1,285 s on 16 vCPUs (AMD EPYC).", "PBEsol relaxation of a bulk metal in the DFT code (1 atoms): 7 s on 8 vCPUs (AMD EPYC).", "PBEsol relaxation of a clean slab, 2 runs (80 atoms): 396 to 2,033 s each on 16 vCPUs (Intel Xeon).", "search for sites and paths on the learned potential PET-MAD-S v1.6.0 (81 atoms): 1,012 s on 8 vCPUs (AMD EPYC).", "PBEsol single points that steer the search in the DFT code, 23 runs (81 atoms): 221 to 819 s each on 16 vCPUs (AMD EPYC, Intel Xeon).", "search for sites and paths on the learned potential PET-MAD-S v1.6.0, corrected to the DFT points so far, 7 runs (81 atoms): 176 to 1,031 s each on 16 vCPUs (AMD EPYC, Intel Xeon).", "PBEsol points that settle a minimum, and its search for lower states, in the DFT code, 8 runs (81 atoms): 400 to 920 s each on 16 vCPUs (AMD EPYC, Intel Xeon).", "PBEsol points that settle a saddle, and its search for lower states, in the DFT code, 16 runs (81 atoms): 420 to 2,406 s each on 16 vCPUs (AMD EPYC, Intel Xeon).", "PBEsol single point of a clean slab, with the search for lower states, in the DFT code (80 atoms): 1,220 s on 16 vCPUs (AMD EPYC).", "PBEsol states of a free atom in the DFT code (1 atoms): 11 s on 8 vCPUs (AMD EPYC).", "PBEsol single points for the adatom's vibrations in the DFT code, 6 runs (81 atoms): 420 to 1,226 s each on 16 vCPUs (AMD EPYC, Intel Xeon).", "r²SCAN+rVV10 single point of a clean slab, with the search for lower states, in the DFT code (80 atoms): 776 s on 16 vCPUs (AMD EPYC).", "r²SCAN+rVV10 states of a free atom in the DFT code (1 atoms): 31 s on 8 vCPUs (AMD EPYC).", "r²SCAN+rVV10 points that settle a saddle, and its search for lower states, in the DFT code, 10 runs (81 atoms): 661 to 3,405 s each on 16 vCPUs (AMD EPYC, Intel Xeon).", "r²SCAN+rVV10 points that settle a minimum, and its search for lower states, in the DFT code, 3 runs (81 atoms): 886 to 1,286 s each on 16 vCPUs (Intel Xeon).", "RPBE relaxation of a bulk metal in the DFT code (1 atoms): 6 s on 8 vCPUs (AMD EPYC).", "RPBE relaxation of a clean slab, 2 runs (80 atoms): 295 to 1,366 s each on 16 vCPUs (Intel Xeon).", "RPBE single point of a clean slab, with the search for lower states, in the DFT code (80 atoms): 1,755 s on 16 vCPUs (Intel Xeon).", "RPBE states of a free atom in the DFT code (1 atoms): 11 s on 8 vCPUs (AMD EPYC).", "RPBE points that settle a saddle, and its search for lower states, in the DFT code, 10 runs (81 atoms): 528 to 1,993 s each on 16 vCPUs (AMD EPYC, Intel Xeon).", "RPBE points that settle a minimum, and its search for lower states, in the DFT code, 3 runs (81 atoms): 468 to 987 s each on 16 vCPUs (AMD EPYC, Intel Xeon)."]}